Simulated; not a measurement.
{"material": "amorphous Nb₆₈Ti₃₂ oxide", "nominal_atomic_percent": {"Nb": 20.36, "O": 70.06, "Ti": 9.58}, "how_its_cells_were_made": "The learned potential PET-MAD-S 1.6 cooled 6 melts of about 98 atoms (starting temperature 3400 to 3800 K) at 74 to 84 K/ps, with its pressure corrected to DFT's, to 45% of their starting temperature, and then to 300 K in a few ps. VASP, in r²SCAN+rVV10 without spin, then relaxed each glass's atoms and volume at 0 K. Springs kept the hot anions from pairing. So fast a quench leaves more disorder than a real glass has, and the composition may really crystallise or unmix.", "cell": "Number 5 of 6. One cell's values scatter about the glass's.", "atoms_in_the_cell": {"Nb": 20, "O": 68, "Ti": 9}, "structure": {"method": "A learned potential's quench, last relaxed in r²SCAN+rVV10 by our DFT code.", "cubic_cell_side_angstrom": 11.015, "positions_angstrom": {"Nb": [[1.74, 6.1, 10.19], [7.28, 4.9, 9.17], [6.36, 0.61, 1.59], [0.44, 3.8, 4.92], [6.89, 8.13, 0.14], [7.15, 6.02, 3.06], [5.4, 9.36, 8.35], [9.08, 1.84, 9.9], [1.64, 2.51, 8.6], [1.72, 6.52, 7.13], [4.3, 7.58, 2.78], [4.41, 2.64, 6.61], [8.16, 2.54, 3.56], [10.18, 9.83, 5.62], [10.61, 8.48, 0.12], [5.15, 6.14, 6.21], [5.82, 1.89, 9.41], [5.23, 3.56, 1.17], [2.49, 10.13, 7.03], [10.06, 7.04, 3.43]], "O": [[6.14, 7.59, 1.91], [5.95, 1.62, 7.32], [5.43, 0.04, 9.31], [4.18, 8.86, 4.07], [6.37, 2.66, 2.33], [7.53, 2.88, 8.82], [3.58, 8.44, 1.35], [0.96, 1.98, 5.25], [1.42, 4.4, 9.34], [4.34, 10.24, 6.64], [9.95, 8.83, 9.44], [6.55, 9.99, 0.77], [3.02, 6.27, 3.05], [2.64, 10.65, 0.08], [10.75, 8.14, 4.75], [9.76, 2.91, 4.46], [5.69, 5.18, 1.99], [6.93, 10.16, 7.41], [8.66, 8.36, 0.61], [9.11, 3.27, 1.9], [9.07, 0.37, 8.74], [1.85, 8.27, 6.65], [5.96, 3.9, 10.43], [2.9, 5.69, 0.49], [9.17, 8.74, 6.86], [0.3, 6.48, 8.34], [10.48, 1.49, 0.01], [10.94, 7.61, 1.9], [10.74, 2.83, 8.48], [1.55, 8.07, 10.52], [0.67, 4.42, 1.49], [5.19, 4.15, 5.93], [7.22, 8.73, 9.27], [5.01, 8.47, 10.17], [5.68, 6.54, 4.43], [0.46, 10.39, 6.72], [7.16, 6.29, 10.46], [9.3, 4.0, 10.37], [3.28, 9.37, 8.67], [2.15, 0.77, 7.91], [7.16, 2.12, 5.05], [1.93, 4.01, 3.89], [8.77, 5.91, 1.91], [6.27, 10.54, 4.87], [8.89, 5.26, 8.18], [10.63, 5.37, 3.9], [3.35, 6.03, 6.07], [1.52, 1.15, 2.29], [10.77, 6.03, 10.64], [4.93, 0.2, 2.76], [5.14, 1.65, 0.34], [7.56, 4.47, 3.86], [0.66, 4.96, 6.36], [7.59, 1.38, 10.89], [10.79, 10.7, 3.96], [3.46, 3.41, 1.72], [8.85, 0.16, 5.83], [4.25, 2.64, 8.79], [1.91, 2.0, 10.35], [8.24, 7.39, 3.91], [7.92, 0.79, 2.69], [6.11, 5.41, 7.89], [4.19, 1.54, 5.16], [2.86, 6.5, 8.67], [2.5, 10.61, 4.98], [0.12, 10.12, 0.64], [2.64, 3.26, 7.09], [5.33, 7.77, 7.17]], "Ti": [[2.3, 4.73, 2.2], [8.62, 9.59, 8.33], [4.52, 10.71, 4.5], [1.26, 0.64, 4.06], [9.88, 4.6, 1.1], [10.44, 4.82, 8.99], [7.09, 0.55, 6.07], [1.19, 0.75, 0.58], [3.19, 9.08, 10.62]]}}, "density": {"method": "The volume that VASP's r²SCAN+rVV10 gave after the learned potential's quench.", "known_error": "It was 4% from the measured density (root mean square) in 45 oxide glasses and dense films.", "g_per_cm3": 4.2}, "thermal_conductivity": {"method": "Calculated by the harmonic theory of Allen and Feldman, in r²SCAN+rVV10 without spin, by our plane-wave PAW DFT code. That relaxed the cell's atoms again at its volume, to 0.003 eV/Å, and found its force constants by perturbation theory, at 500 eV and Γ. They were interpolated to 4×4×4 wavevectors, with the long-ranged forces of the Born charges. A mode's diffusivity sums its couplings to the others by the heat flux, and we gave that sum's delta function a Gaussian's standard deviation of 1.1 meV, which is four spacings of the lower half of the modes. The modes have Bose–Einstein statistics, and the structure is frozen at every temperature. Anharmonicity, the long free paths of sound waves, any electrons' heat and a film's interfaces are left out.", "known_error": "It usually reads low, and it failed its check on films. For about 55 bulk oxide glasses at room temperature, it gave a median 0.8 of the measured value, and 0.65 to 1.1 for eight in ten. About a quarter of those were measured as diffusivities, which we multiplied by our own heat capacities. For 19 oxide and nitride films the median was 0.8 too, but that range was 0.5 to 1.6, and it predicted the changes between one laboratory's films no better than assuming none. In–Zn and In–Ga–Zn oxides read 0.45 to 0.75, and no oxide of Hf or Zr could be checked. Other temperatures are nearly unchecked, and the cold values can be much lower still, as Si₃N₄'s was at 100 K.", "cautions": ["Some of these results are doubtful; see the notes after them."], "at_300_k_w_per_m_k": 0.882, "along_x_y_and_z_at_300_k_w_per_m_k": [0.848, 0.989, 0.809], "by_temperature_w_per_m_k": {"100 K": 0.441, "150 K": 0.614, "200 K": 0.734, "250 K": 0.82, "300 K": 0.882, "400 K": 0.962, "500 K": 1.01, "600 K": 1.04}, "notes_on_the_results": {"cautions": ["In this cell, some interpolated modes away from Γ are imaginary, and are left out."]}}, "dielectric_response": {"method": "Perturbation theory in r²SCAN+rVV10 by our DFT code, on a shifted 2×2×2 mesh, with the ions' part from the harmonic modes at Γ. One soft mode can dominate that part in a cell.", "known_error": "These weren't themselves checked against measurements. In 356 oxide cells both constants were a median 2% above those of a method in VASP, whose static constant erred by about 25% against measured oxides. That one was 1.6 to 1.8 times too high for five of nine films with much La or Zr, and only 0.4 to 0.6 of the four highest measured constants, those of Nb₂O₅, SrTa₂O₆, LaLuO₃ and a bismuth borate.", "electronic_dielectric_constant": 4.84, "static_dielectric_constant": 27.8, "mean_born_charges_e": {"Nb": 6.47, "O": -2.63, "Ti": 5.47}}, "run_times": ["r²SCAN+rVV10 relaxation, perturbation theory with a field and Allen–Feldman sums in our DFT code (97 atoms): 507 s on 16 vCPUs (AMD EPYC)."]}